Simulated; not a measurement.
{"material": "amorphous SiO₂/largely crystalline HfO₂ with an oxide layer of 75% Eu and 25% U", "family": "dipole layers between amorphous silica and largely crystalline hafnia", "design": {"dopant": "Eu", "codopant": "U", "share": 25}, "added_cations_1e14_per_cm2": {"Eu": 5.44, "U": 1.81}, "method": "Learned potentials made this structure. NEP89 quenched the two films, and PET-MAD relaxed them, and then, with every mass set to 25 u, melted the middle of the stack at 5000 K, held it at 3200 K for 4.5 ps, cooled it to 1400 K in 9 ps and then to 100 K, and relaxed it. r²SCAN in VASP at 420 eV (PAW, Γ point, dipole correction) then relaxed it for up to 12 steps, towards 0.12 eV/Å. Atoms tagged 0 stayed where the potentials put them, and those tagged 2 moved as one body. A threshold shift is the vacuum step of a blank, which is the same stack with a layer of HfO₂, less this stack's. The learned potential is poor for open 4f shells, so it melted Y in place of Eu, and only the DFT relaxation tells the two apart. There Eu is trivalent, with its 4f electrons held in the core, so their levels are left out of the gap. Our DFT code has no PAW file of Eu, Gd or Yb with 4f in the core, so VASP calculated these cells. The undoped ones are our DFT code's.", "check_against_measurements": "This method missed its check: for six elements, differences between mean shifts were 0.32 V off, where 0.25 was allowed and predicting no change gives 0.44. That supports a large change's direction, and not its size. The other quantities are unchecked. No measured shift was compared for Eu. No measured shift was compared for U.", "limits": "There is no silicon channel, gate metal or fixed charge, and the layer was put at the interface by hand. The potentials have no explicit long-range electrostatics. PET-MAD's energies favour large dipoles more than r²SCAN's do, so it probably exaggerates differences between layers. The slab's free faces can set its gap. The melt's height is fixed by an assumed volume for each oxide, which the added thickness mostly repeats.", "note": "This is one small glass. Its step scatters from glass to glass by 0.6 to 1.2 V, depending on the layer, so only the mean of many is a prediction. A state's shares are of its weight inside VASP's PAW spheres, and another division would give other shares.", "zero_of_the_shifts": "The blank only adds HfO₂ to HfO₂, which should shift nothing, yet its vacuum step lies 0.26 ± 0.05 V from that of the stack with no layer, for an unknown cause. So the zero of these shifts is unsure by about that much, and those from the blank were mostly more negative than the measured ones.", "threshold_shift_of_all_cells_V": {"mean": -0.337, "standard_error": 0.071, "cells": 123, "mean_from_the_stack_with_no_layer": -0.099}, "r2SCAN": {"vacuum_step_hafnia_less_silica_eV": -1.337, "slab_gap_eV": 2.134, "highest_filled_state_shares": {"O": 0.79, "Si": 0.0, "Hf": 0.02, "Eu": 0.15, "U": 0.03}, "lowest_empty_state_shares": {"O": 0.02, "Si": 0.0, "Hf": 0.0, "Eu": 0.0, "U": 0.98}, "threshold_shift_V": -0.359, "largest_force_left_eV_per_angstrom": 0.232, "dopants": {"Eu": {"effective_coordination_number": 5.26, "oxygen_bond_angstrom": 2.305, "share_of_its_oxygens_on_Si": 0.5, "share_of_its_oxygens_on_Hf": 0.42}, "U": {"effective_coordination_number": 3.74, "oxygen_bond_angstrom": 1.963, "share_of_its_oxygens_on_Si": 0.56, "share_of_its_oxygens_on_Hf": 0.0}}, "Si_O_Si_bridges": 39, "oxygens_on_one_Si": 18, "O_O_bonds": 0}, "structure_from_the_learned_potentials": {"cell_angstrom": [10.5, 10.5, 30.0], "elements": "O O O O O Si Si O O O O O O O Si O O Si O O O Si Si Si Si O O Si O O O Si O Si O O O O O O O Si O O O Si O Si O O Si Si O O Si O Si O O Si Si O O O Si O Si O O Si O Si O O O O Hf Hf O Hf Hf O O O O O O O O Hf O O Hf Hf O Hf O Hf Hf O O O Hf O Hf Hf O Hf O Hf O O O O Hf O Hf Hf O Hf O Hf O Hf O O O O O O O O O O O O O O O Hf Hf Hf O O Eu O O O Eu U O O Eu O O O O O Eu O O U Eu O O O Eu", "tags": "00010000110000011110000101110100111110010010011010111110110100111001111021121221221111122221212221111121122211212212122211121112221211222121211211111111111111111111111", "positions_angstrom": [[8.595, 2.858, 5.448], [7.49, 2.323, 7.758], [4.572, 2.184, 8.042], [2.733, 6.956, 12.585], [8.938, 7.068, 8.699], [7.246, 3.088, 6.349], [4.482, 1.883, 6.453], [7.182, 4.684, 6.632], [7.644, 2.614, 11.94], [4.199, 0.243, 9.913], [0.291, 10.341, 8.112], [3.583, 8.041, 5.996], [9.866, 8.601, 6.406], [5.073, 6.066, 6.56], [10.054, 2.414, 6.05], [4.63, 6.594, 14.733], [9.556, 4.252, 12.197], [4.586, 1.794, 9.643], [3.816, 2.752, 10.748], [5.875, 2.416, 5.769], [7.478, 7.368, 6.598], [3.532, 6.531, 6.6], [8.811, 2.454, 8.68], [3.586, 7.13, 11.193], [6.568, 6.095, 7.135], [8.766, 3.69, 9.679], [1.764, 0.063, 10.488], [3.955, 2.87, 12.436], [2.935, 6.519, 8.121], [3.344, 5.693, 10.371], [10.207, 0.818, 5.712], [3.209, 9.513, 6.584], [4.386, 4.392, 12.943], [0.584, 10.168, 11.594], [5.503, 7.81, 19.139], [2.722, 2.292, 13.26], [8.957, 1.139, 9.569], [2.65, 5.409, 5.786], [6.499, 6.269, 8.756], [6.135, 1.848, 10.113], [4.184, 0.282, 6.208], [2.167, 3.931, 6.327], [0.887, 5.552, 9.695], [8.343, 9.506, 8.225], [10.048, 2.59, 7.66], [7.698, 6.696, 9.786], [5.355, 1.952, 12.742], [9.527, 10.202, 9.122], [7.666, 5.474, 10.976], [0.786, 3.398, 5.624], [5.001, 5.075, 14.325], [4.842, 0.492, 16.657], [9.974, 9.522, 10.522], [2.789, 8.272, 10.383], [0.764, 5.662, 15.263], [2.064, 4.099, 7.962], [2.931, 9.74, 9.739], [10.102, 5.409, 16.403], [1.741, 9.798, 5.988], [8.337, 3.938, 11.204], [8.673, 8.107, 7.43], [3.147, 9.31, 8.186], [1.596, 4.272, 15.148], [5.033, 7.828, 11.392], [6.408, 8.653, 11.787], [3.262, 2.797, 5.923], [2.335, 5.307, 9.032], [7.404, 8.04, 10.636], [6.589, 10.318, 11.763], [6.47, 1.451, 11.642], [0.047, 1.024, 12.26], [0.245, 10.005, 6.522], [4.033, 2.594, 24.485], [5.15, 2.424, 20.604], [8.308, 7.466, 15.225], [1.592, 2.593, 24.546], [9.273, 0.628, 20.414], [2.741, 4.343, 24.12], [9.241, 7.842, 22.531], [9.693, 3.433, 16.748], [0.153, 6.092, 23.022], [9.282, 9.598, 24.482], [5.276, 5.942, 20.897], [7.388, 8.994, 17.466], [1.642, 4.369, 12.134], [6.125, 1.083, 15.896], [2.68, 3.839, 18.346], [9.281, 2.597, 24.484], [6.84, 2.595, 24.539], [2.74, 0.843, 24.119], [6.521, 0.845, 22.721], [10.493, 6.086, 20.942], [7.987, 4.344, 24.113], [3.734, 4.358, 20.224], [1.592, 9.591, 24.544], [0.154, 2.594, 23.016], [9.244, 0.851, 22.528], [1.196, 2.522, 19.14], [3.814, 0.841, 20.336], [7.525, 1.102, 19.544], [2.854, 6.134, 20.076], [10.186, 3.982, 18.728], [2.74, 7.842, 24.122], [2.821, 9.245, 19.797], [2.887, 3.27, 16.433], [5.403, 6.095, 23.011], [6.517, 4.345, 22.722], [7.988, 7.844, 24.114], [10.425, 0.849, 18.832], [6.454, 2.65, 18.837], [3.993, 0.845, 22.534], [3.57, 1.452, 16.385], [6.841, 6.095, 24.537], [4.034, 9.597, 24.491], [9.686, 7.878, 20.351], [3.992, 7.849, 22.535], [3.928, 7.751, 20.43], [7.99, 0.845, 24.111], [1.269, 0.844, 22.73], [0.156, 9.592, 23.015], [10.416, 8.187, 18.534], [9.307, 4.526, 20.396], [2.555, 2.709, 20.695], [5.403, 2.594, 23.013], [6.66, 4.925, 14.162], [0.937, 2.477, 16.956], [10.207, 2.584, 20.847], [1.267, 4.345, 22.734], [1.594, 6.092, 24.552], [4.036, 6.095, 24.488], [0.091, 9.622, 20.946], [6.842, 9.596, 24.54], [5.185, 4.31, 18.712], [5.22, 0.728, 18.368], [9.238, 4.351, 22.529], [3.99, 4.349, 22.532], [9.282, 6.094, 24.493], [8.375, 6.431, 19.529], [1.269, 7.839, 22.733], [6.56, 9.628, 19.092], [5.402, 9.596, 23.016], [6.421, 5.919, 19.091], [8.155, 9.267, 20.26], [6.519, 7.846, 22.723], [6.94, 2.821, 15.015], [1.721, 9.534, 15.877], [9.212, 2.895, 14.897], [4.604, 9.419, 16.409], [6.164, 7.982, 15.642], [2.504, 8.523, 14.375], [6.787, 6.327, 17.219], [7.452, 4.049, 19.881], [8.251, 6.442, 13.412], [1.043, 9.134, 12.777], [5.178, 9.772, 20.847], [2.536, 1.035, 18.824], [1.676, 6.951, 15.556], [4.636, 3.975, 15.525], [1.43, 9.778, 18.124], [9.779, 7.044, 11.65], [10.483, 5.965, 13.887], [0.71, 5.9, 11.775], [0.554, 2.725, 13.329], [7.694, 3.086, 17.21], [6.807, 8.134, 13.25], [3.756, 9.524, 13.536], [8.839, 7.237, 17.22]]}, "structure_after_r2SCAN": {"cell_angstrom": [10.5, 10.5, 30.0], "elements": "O O O O O Si Si O O O O O O O Si O O Si O O O Si Si Si Si O O Si O O O Si O Si O O O O O O O Si O O O Si O Si O O Si Si O O Si O Si O O Si Si O O O Si O Si O O Si O Si O O O O Hf Hf O Hf Hf O O O O O O O O Hf O O Hf Hf O Hf O Hf Hf O O O Hf O Hf Hf O Hf O Hf O O O O Hf O Hf Hf O Hf O Hf O Hf O O O O O O O O O O O O O O O Hf Hf Hf O O Eu O O O Eu U O O Eu O O O O O Eu O O U Eu O O O Eu", "tags": "00010000110000011110000101110100111110010010011010111110110100111001111021121221221111122221212221111121122211212212122211121112221211222121211211111111111111111111111", "positions_angstrom": [[8.595, 2.858, 5.448], [7.49, 2.323, 7.758], [4.572, 2.184, 8.042], [2.893, 6.889, 12.541], [8.938, 7.068, 8.699], [7.246, 3.088, 6.349], [4.482, 1.883, 6.453], [7.182, 4.684, 6.632], [7.765, 2.591, 11.908], [4.285, 0.208, 9.903], [0.291, 10.341, 8.112], [3.583, 8.041, 5.996], [9.866, 8.601, 6.406], [5.073, 6.066, 6.56], [10.054, 2.414, 6.05], [4.771, 6.52, 14.631], [9.645, 4.302, 12.16], [4.637, 1.77, 9.631], [3.865, 2.68, 10.776], [5.875, 2.416, 5.769], [7.478, 7.368, 6.598], [3.532, 6.531, 6.6], [8.811, 2.454, 8.68], [3.695, 7.106, 11.125], [6.568, 6.095, 7.135], [8.818, 3.698, 9.663], [1.817, 0.053, 10.445], [4.103, 2.863, 12.434], [2.935, 6.519, 8.121], [3.348, 5.663, 10.345], [10.207, 0.818, 5.712], [3.209, 9.513, 6.584], [4.558, 4.404, 12.799], [0.648, 10.114, 11.534], [5.991, 7.594, 18.884], [2.974, 2.326, 13.442], [8.956, 1.137, 9.579], [2.65, 5.409, 5.786], [6.499, 6.269, 8.756], [6.193, 1.877, 10.078], [4.184, 0.282, 6.208], [2.167, 3.931, 6.327], [0.87, 5.552, 9.642], [8.343, 9.506, 8.225], [10.048, 2.59, 7.66], [7.724, 6.674, 9.768], [5.5, 1.938, 12.706], [9.527, 10.202, 9.122], [7.701, 5.452, 10.937], [0.786, 3.398, 5.624], [5.228, 5.041, 14.178], [5.134, 0.34, 16.496], [10.007, 9.499, 10.497], [2.855, 8.26, 10.387], [1.037, 5.695, 15.179], [2.064, 4.099, 7.962], [2.997, 9.728, 9.732], [10.327, 5.264, 16.205], [1.741, 9.798, 5.988], [8.415, 3.947, 11.19], [8.673, 8.107, 7.43], [3.147, 9.31, 8.186], [2.007, 4.437, 14.996], [5.15, 7.774, 11.251], [6.468, 8.656, 11.733], [3.262, 2.797, 5.923], [2.335, 5.307, 9.032], [7.519, 8.01, 10.653], [6.691, 10.31, 11.665], [6.584, 1.439, 11.578], [0.114, 0.948, 12.232], [0.245, 10.005, 6.522], [4.514, 2.344, 24.162], [5.596, 2.209, 20.377], [8.604, 7.584, 14.983], [2.073, 2.343, 24.223], [9.771, 0.386, 20.093], [3.222, 4.093, 23.797], [9.722, 7.592, 22.208], [9.966, 3.293, 16.553], [0.634, 5.842, 22.698], [9.763, 9.348, 24.158], [5.735, 5.717, 20.599], [7.678, 8.923, 17.226], [1.774, 4.218, 11.969], [6.421, 0.765, 15.634], [3.076, 3.628, 18.038], [9.762, 2.347, 24.161], [7.321, 2.345, 24.215], [3.221, 0.592, 23.796], [7.002, 0.595, 22.397], [10.967, 5.838, 20.637], [8.468, 4.094, 23.79], [4.172, 4.132, 19.928], [2.072, 9.341, 24.221], [0.635, 2.344, 22.692], [9.725, 0.601, 22.205], [1.631, 2.306, 18.821], [4.226, 0.599, 20.044], [7.986, 0.887, 19.314], [3.332, 5.917, 19.771], [10.609, 3.758, 18.459], [3.221, 7.591, 23.798], [3.356, 9.071, 19.558], [3.176, 3.142, 16.1], [5.883, 5.845, 22.688], [6.998, 4.095, 22.398], [8.469, 7.594, 23.79], [10.878, 0.633, 18.492], [6.867, 2.432, 18.676], [4.474, 0.595, 22.211], [3.949, 1.375, 16.203], [7.322, 5.845, 24.214], [4.515, 9.347, 24.168], [10.166, 7.634, 20.07], [4.473, 7.598, 22.211], [4.415, 7.515, 20.134], [8.471, 0.595, 23.788], [1.75, 0.594, 22.407], [0.637, 9.342, 22.692], [10.892, 8.0, 18.286], [9.75, 4.311, 20.117], [3.001, 2.483, 20.373], [5.884, 2.344, 22.689], [6.871, 4.926, 13.965], [1.251, 2.364, 16.56], [10.69, 2.339, 20.533], [1.748, 4.095, 22.411], [2.074, 5.842, 24.229], [4.517, 5.845, 24.165], [0.567, 9.386, 20.646], [7.322, 9.345, 24.216], [5.624, 4.082, 18.459], [5.61, 0.559, 18.18], [9.719, 4.1, 22.206], [4.47, 4.098, 22.208], [9.763, 5.844, 24.17], [8.822, 6.208, 19.287], [1.75, 7.589, 22.409], [7.003, 9.468, 18.93], [5.883, 9.345, 22.692], [6.881, 5.69, 18.818], [8.653, 9.034, 19.944], [6.999, 7.596, 22.399], [7.141, 2.68, 14.813], [1.952, 9.699, 15.452], [9.432, 2.852, 14.707], [4.658, 9.292, 16.357], [6.381, 7.944, 15.511], [2.703, 8.479, 14.169], [7.195, 6.155, 16.959], [7.897, 3.842, 19.63], [8.42, 6.466, 13.222], [1.196, 9.072, 12.67], [5.656, 9.54, 20.58], [2.955, 0.821, 18.544], [1.726, 7.103, 15.578], [4.964, 3.864, 15.324], [1.961, 9.517, 17.764], [9.968, 7.006, 11.498], [10.771, 6.006, 13.776], [0.875, 5.821, 11.71], [0.732, 2.645, 13.301], [8.006, 2.872, 17.01], [6.833, 8.145, 13.197], [4.004, 9.435, 13.301], [9.21, 7.221, 16.963]]}, "run_times": ["melt and quench of 2 cells with the learned potential PET-MAD, 64 runs (167 atoms): 3,577 to 6,317 s each on 4 vCPUs (AMD EPYC, Intel Xeon).", "r²SCAN relaxation in VASP, 128 runs (167 atoms): 1,064 to 16,756 s each on 16 vCPUs (AMD EPYC, Intel Xeon).", "HSE06 single point in VASP, 4 runs (167 atoms): 1,799 to 2,546 s each on 16 vCPUs (AMD EPYC)."]}